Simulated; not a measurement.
{"subject": "A step of wet etching: the Si–Si bond of SiH₂F–SiH₃, attacked in water by HF with H₃O⁺, with 3 further water molecules", "context": "The cluster is a free molecule that stands for one site of silicon, with no lattice to hold it. The etchant is met in acidified HF. Clusters and etchants are crossed systematically, so this needn't be a workable etch, and one step's rate isn't a film's etch rate.", "cluster_smiles": "F[SiH2:1][SiH3:2]", "etchant_smiles": "[FH:3].[OH3+]", "numbered_atoms": "1 is the centre, 2 leaves it, and 3 or an atom like it attacks. Protons on N, O, S and halogens are free to move, so the names are of the starting forms.", "total_charge": 1, "method": {"search": "A learned potential (OrbMol-v2), with a correction for the solvent that we fitted to DFT, searched at random for the complexes, intermediates and saddles, with protons passing directly or by way of the other molecules. It kept only paths on which the named etchant breaks the named bond, though a water may bind the centre too, and which leave the cluster's other bonds whole. So an attack by another of the molecules, on another bond or on a capping group may be faster. Most of that search ran on a quicker network that we taught to copy the potential, which then refined the lowest. All structures are closed shells, so no path by way of radicals, or of the solid's own electrons and holes, was searched.", "structures_and_vibrations": "B3LYP-D4 in PySCF, in a C-PCM continuum of water with SMD's radii (but at least 2 Å for metals), then converged the lowest candidates, followed each saddle downhill to both its ends by relaxations in short steps, and gave the vibrations, by differences of its forces. Its basis is def2-SVP on H to F, and def2-TZVP on heavier atoms without the main groups' f functions, with diffuse functions on N, chalcogens and halogens. Every structure, vibration and energy here is from DFT or beyond. ", "energies": "Final energies are single points by PySCF, in the def2-TZVPD basis with density fitting, in SMD's continuum of water at 25 °C, with SMD18's radii for Br and I and at least 2 Å for each metal. Elements past Kr have def2's scalar-relativistic core potentials, and there is no other relativity, no spin–orbit coupling and no counterpoise correction. The second continuum is C-PCM, with 1.2 times the van der Waals radii (1.32 Å for H, and at least 2.4 Å for metals) and no surface tensions. The values in a vacuum are on the same structures. There most ions with two or more negative charges don't bind their last electrons, which only the basis holds in. CCSD(T) is a composite estimate of its basis limit in a vacuum, with ωB97M-V's solvation energy added: Hartree–Fock in quadruple zeta, MP2's correlation extrapolated from triple and quadruple zeta (both by PySCF), and Psi4's DLPNO-CCSD(T) less its local MP2 in triple zeta, with its normal cut-offs, but for a tight one on pairs and looser ones on triples. The bases are jun-cc-pV(n+d)Z for H, B to F and Al to Cl, cc-pwCVnZ for the d block, and aug-cc-pwCVnZ less its highest diffuse shell for the heavier p block, with core potentials from Cu on. The d block's outer cores and the heavier p block's d shells are correlated, and other cores are frozen. On 14 small reactions of ours, the local approximation was 0.014 eV (0.6% of their mean size) from canonical CCSD(T) on average, and at most 0.04 eV (3%), and bound every complex a little too weakly.", "charges_and_bond_orders": "Charges, Wiberg's bond orders (both in intrinsic atomic orbitals) and frontier levels are ωB97M-V's in SMD. Atoms are numbered by their lines in that point's own structure, and angles are in degrees.", "free_energies": "A free energy adds to each method's energy the zero-point and thermal terms of a rigid rotor and harmonic oscillator, with Grimme's free-rotor entropy for soft modes, at 1 mol/L. Each state is the lowest arrangement that was found for it, with no symmetry number or entropy of conformers, so values are for one bond. Changes of conformer and of hydrogen bonds, the moves of protons away from an intermediate's centre or within the reactants' and products' complexes, and a metal's uptake of water are all taken to be fast.", "barriers_and_rates": "The barrier is the largest rise in free energy along the path, from the separate reactants, their complex, or any intermediate that is reached before that rise's top. B3LYP-D4, with estimated thermal terms, judges which minima off the path are so reached. But where such a minimum seemed deep enough to raise the barrier, and its way in lay within about 30 kJ/mol of that top, ωB97M-V at 25 °C settles it for all methods. Every method's barrier is along the path that is lowest by ωB97M-V, which needn't be its own lowest. Rates are Eyring's, with no tunnelling or recrossing. The continuum is that of pure water at 25 °C at every temperature, which is a rough stand-in for a hot or concentrated bath, and its own entropy is counted in the energy. Bringing molecules together costs a gas's entropy here, so a barrier from the separate reactants probably grows too fast with temperature, by roughly 15 kJ/mol in 100 K, and these rates give no reliable activation energy."}, "known_errors": "These calculations missed their check against measurements, in every method. On 31 measured rates of molecules in water, ωB97M-V's barriers are 13 kJ/mol (17%) off on average, which is over a hundredfold in rate. It orders 49 of 53 clearly different pairs of molecules' rates rightly, but its differences are about as far off as the measured ones are large. Against 19 etch rates of Si, Ge and their compounds, each taken as one site's barrier, it's 27 kJ/mol (30%) off, and orders only 16 of 21 clear pairs rightly, so it doesn't predict selectivities. Its 22 activation energies are 30 kJ/mol (51%) too low on average. No molecule tested an oxidation, fluoride's attack on Si, or any bond of Si or Ge but Si–O, and nothing tested HfO₂, ZrO₂, a low-k film or any III–V compound but AlN. For Si–Si and Si–H bonds, ωB97M-V's barriers are 4 kJ/mol (5%) off on average against five etch rates of silicon, in baths with no oxidant. In our own tests, three new searches in place of the one, with an earlier and less thorough way of following them up, moved 102 barriers by 4 kJ/mol (6%) on average, 13 of them by over 10, and by at most 26. Converging and vibrating the structures again in a triple-zeta basis on every atom moved 21 smaller cases' barriers by 1.2 kJ/mol (1.4%) on average, and by at most 4. The forces leave out the grid's response. Adding it, on a finer grid, moved 34 structures' free energies by 0.3 kJ/mol on average (0.4% of a typical barrier), and by at most 3.", "separate_reactants": {"about": "The zero of every level is the cluster alone at 1 mol/L, and the etchant together with its waters at 1 mol/L, each in the continuum. That leaves out the coming together of HF and H₃O⁺ from a dilute bath, whose free energy is +21 kJ/mol by ωB97M-V at 1 mol/L, from three waters round each.", "cluster": {"centre": "Si2", "centre's_charge": 0.93, "centre's_neighbours": [{"atoms": "Si2–Si3", "group": "SiH₃, which leaves", "length_ang": 2.348, "bond_order": 0.98, "charge": 0.37}, {"atoms": "Si2–F1", "group": "F", "length_ang": 1.64, "bond_order": 0.6, "charge": -0.6, "hydrogen_bonds_accepted": 0, "angle_from_the_leaving_atom": 109}, {"atoms": "Si2–H4", "group": "H", "length_ang": 1.483, "bond_order": 0.92, "charge": -0.16, "angle_from_the_leaving_atom": 113}, {"atoms": "Si2–H5", "group": "H", "length_ang": 1.483, "bond_order": 0.92, "charge": -0.16, "angle_from_the_leaving_atom": 113}], "highest_filled_eV": -10.294, "lowest_empty_eV": 0.876}, "etchant_with_its_waters": {"molecules": "HF + H₃O⁺ + 3 H₂O", "highest_filled_eV": -12.274, "imaginary_modes_counted_as_real_per_cm": ["30i"]}}, "mechanism": "associative: the centre takes a new group, and the bond breaks afterwards", "lowest_path_found": [{"point": "the reactants' complex", "molecules": "Si₂H₅F + HF + H₃O⁺ + 3 H₂O", "free_energy_at_25_C_kJ_per_mol": {"ωB97M-V": 34.1, "PBE0-D3(BJ)": 31.5, "r²SCAN-D4": 34.1, "LC-ωPBE-D3(BJ)": 34.4, "CCSD(T)": 34.3, "ωB97M-V in C-PCM": 38.2}, "energy_without_thermal_terms_by_ωB97M-V_kJ_per_mol": -18.8, "centre": "Si2", "centre's_charge": 0.91, "centre's_neighbours": [{"atoms": "Si2–Si3", "group": "SiH₃, which leaves", "length_ang": 2.349, "bond_order": 0.98, "charge": 0.37}, {"atoms": "Si2–F1", "group": "F", "length_ang": 1.657, "bond_order": 0.58, "charge": -0.57, "hydrogen_bonds_accepted": 1, "angle_from_the_leaving_atom": 108}, {"atoms": "Si2–H9", "group": "H", "length_ang": 1.481, "bond_order": 0.93, "charge": -0.15, "angle_from_the_leaving_atom": 113}, {"atoms": "Si2–H10", "group": "H", "length_ang": 1.481, "bond_order": 0.93, "charge": -0.15, "angle_from_the_leaving_atom": 113}]}, {"point": "saddle 1", "what": "Between the two ends of its descents, Si2–F4 forms and H14 moves from F4 to O8.", "unstable_mode_per_cm": "167i", "that_mode_mostly_changes": ["F4–H14", "Si2–F4", "O8–H14"], "free_energy_at_25_C_kJ_per_mol": {"ωB97M-V": 41.9, "PBE0-D3(BJ)": 45.6, "r²SCAN-D4": 43.6, "LC-ωPBE-D3(BJ)": 43.0, "CCSD(T)": 53.3, "ωB97M-V in C-PCM": 58.6}, "energy_without_thermal_terms_by_ωB97M-V_kJ_per_mol": -19.4, "note": "By ωB97M-V, with the thermal terms, it lies under a neighbouring minimum, and so is no barrier from that side.", "centre": "Si2", "centre's_charge": 0.9, "centre's_neighbours": [{"atoms": "Si2–Si3", "group": "SiH₃, which leaves", "length_ang": 2.345, "bond_order": 0.97, "charge": 0.35}, {"atoms": "Si2–F1", "group": "F", "length_ang": 1.718, "bond_order": 0.48, "charge": -0.62, "hydrogen_bonds_accepted": 1, "angle_from_the_leaving_atom": 100}, {"atoms": "Si2–F4", "group": "F", "length_ang": 2.152, "bond_order": 0.22, "charge": -0.59, "hydrogen_bonds_accepted": 1, "angle_from_the_leaving_atom": 82}, {"atoms": "Si2–H9", "group": "H", "length_ang": 1.477, "bond_order": 0.92, "charge": -0.17, "angle_from_the_leaving_atom": 119}, {"atoms": "Si2–H10", "group": "H", "length_ang": 1.476, "bond_order": 0.93, "charge": -0.16, "angle_from_the_leaving_atom": 119}], "other_changing_bonds": [{"atoms": "F4–H14", "length_ang": 1.197, "bond_order": 0.36}, {"atoms": "O8–H14", "length_ang": 1.156, "bond_order": 0.47}]}, {"point": "intermediate 1", "what": "an adduct", "molecules": "Si₂H₅F₂⁻ + 2 H₃O⁺ + 2 H₂O", "free_energy_at_25_C_kJ_per_mol": {"ωB97M-V": 42.4, "PBE0-D3(BJ)": 47.0, "r²SCAN-D4": 44.6, "LC-ωPBE-D3(BJ)": 44.2, "CCSD(T)": 54.4, "ωB97M-V in C-PCM": 63.1}, "energy_without_thermal_terms_by_ωB97M-V_kJ_per_mol": -22.1, "centre": "Si2", "centre's_charge": 0.92, "centre's_neighbours": [{"atoms": "Si2–Si3", "group": "SiH₃, which leaves", "length_ang": 2.35, "bond_order": 0.96, "charge": 0.33}, {"atoms": "Si2–F1", "group": "F", "length_ang": 1.768, "bond_order": 0.42, "charge": -0.63, "hydrogen_bonds_accepted": 1, "angle_from_the_leaving_atom": 96}, {"atoms": "Si2–F4", "group": "F", "length_ang": 1.931, "bond_order": 0.32, "charge": -0.61, "hydrogen_bonds_accepted": 1, "angle_from_the_leaving_atom": 85}, {"atoms": "Si2–H9", "group": "H", "length_ang": 1.481, "bond_order": 0.91, "charge": -0.19, "angle_from_the_leaving_atom": 121}, {"atoms": "Si2–H10", "group": "H", "length_ang": 1.479, "bond_order": 0.92, "charge": -0.17, "angle_from_the_leaving_atom": 120}]}, {"point": "saddle 2", "what": "Between the two ends of its descents, Si2–Si3 breaks and H18 moves from O8 to Si3.", "unstable_mode_per_cm": "119i", "that_mode_mostly_changes": ["Si2–Si3", "Si3–H18"], "free_energy_at_25_C_kJ_per_mol": {"ωB97M-V": 115.5, "PBE0-D3(BJ)": 119.7, "r²SCAN-D4": 115.4, "LC-ωPBE-D3(BJ)": 133.2, "CCSD(T)": 125.4, "ωB97M-V in C-PCM": 146.5}, "energy_without_thermal_terms_by_ωB97M-V_kJ_per_mol": 48.9, "centre": "Si2", "centre's_charge": 1.32, "centre's_neighbours": [{"atoms": "Si2–Si3", "group": "SiH₃, which leaves", "length_ang": 2.856, "bond_order": 0.44, "charge": -0.08}, {"atoms": "Si2–F1", "group": "F", "length_ang": 1.642, "bond_order": 0.58, "charge": -0.59, "hydrogen_bonds_accepted": 1, "angle_from_the_leaving_atom": 90}, {"atoms": "Si2–F4", "group": "F", "length_ang": 1.667, "bond_order": 0.53, "charge": -0.63, "hydrogen_bonds_accepted": 0, "angle_from_the_leaving_atom": 168}, {"atoms": "Si2–H9", "group": "H", "length_ang": 1.474, "bond_order": 0.86, "charge": -0.18, "angle_from_the_leaving_atom": 70}, {"atoms": "Si2–H10", "group": "H", "length_ang": 1.468, "bond_order": 0.87, "charge": -0.2, "angle_from_the_leaving_atom": 89}], "other_changing_bonds": [{"atoms": "Si3–H18", "length_ang": 2.246, "bond_order": 0.15}, {"atoms": "O8–H18", "length_ang": 1.027, "bond_order": 0.67}]}, {"point": "the products' complex", "molecules": "SiH₂F₂ + SiH₄ + H₃O⁺ + 3 H₂O", "free_energy_at_25_C_kJ_per_mol": {"ωB97M-V": -97.2, "PBE0-D3(BJ)": -67.5, "r²SCAN-D4": -80.3, "LC-ωPBE-D3(BJ)": -77.8, "CCSD(T)": -96.9, "ωB97M-V in C-PCM": -95.3}, "energy_without_thermal_terms_by_ωB97M-V_kJ_per_mol": -144.1, "centre": "Si2", "centre's_charge": 1.5, "centre's_neighbours": [{"atoms": "Si2–Si3", "group": "SiH₄, which leaves", "length_ang": 4.54, "bond_order": 0, "charge": 0.57}, {"atoms": "Si2–F1", "group": "F", "length_ang": 1.623, "bond_order": 0.61, "charge": -0.6, "hydrogen_bonds_accepted": 0}, {"atoms": "Si2–F4", "group": "F", "length_ang": 1.619, "bond_order": 0.62, "charge": -0.57, "hydrogen_bonds_accepted": 1}, {"atoms": "Si2–H9", "group": "H", "length_ang": 1.464, "bond_order": 0.89, "charge": -0.18}, {"atoms": "Si2–H10", "group": "H", "length_ang": 1.464, "bond_order": 0.89, "charge": -0.18}]}], "barrier": {"at_25_C_kJ_per_mol": {"ωB97M-V": 115.5, "PBE0-D3(BJ)": 119.7, "r²SCAN-D4": 115.4, "LC-ωPBE-D3(BJ)": 133.2, "CCSD(T)": 125.4, "ωB97M-V in C-PCM": 146.5}, "range_over_the_methods_kJ_per_mol": 31.1, "that_range_as_percent_of_ωB97M-V's_barrier": 27, "by_ωB97M-V_it_runs": "from the separate reactants to saddle 2", "its_parts_by_ωB97M-V_kJ_per_mol": {"energy_in_a_vacuum": 208.2, "the_continuum": -159.3, "zero_point_energy": 15.4, "thermal_enthalpy": 0.0, "minus_T_times_entropy": 51.2}, "the_same_rise_by_the_structures'_B3LYP-D4_kJ_per_mol": 136.4}, "rates": [{"celsius": 25, "barrier_by_ωB97M-V_kJ_per_mol": 115.5, "log10_of_the_rate_per_second_with_1_mol_per_L_of_etchant_with_its_parts_together": {"ωB97M-V": -7.4, "PBE0-D3(BJ)": -8.2, "r²SCAN-D4": -7.4, "LC-ωPBE-D3(BJ)": -10.5, "CCSD(T)": -9.2, "ωB97M-V in C-PCM": -12.9}}, {"celsius": 80, "barrier_by_ωB97M-V_kJ_per_mol": 125.1, "log10_of_the_rate_per_second_with_1_mol_per_L_of_etchant_with_its_parts_together": {"ωB97M-V": -5.6, "PBE0-D3(BJ)": -6.3, "r²SCAN-D4": -5.6, "LC-ωPBE-D3(BJ)": -8.3, "CCSD(T)": -7.1, "ωB97M-V in C-PCM": -10.2}}], "another_path": {"mechanism": "direct: no adduct of the new group was found to lie on the path", "points": ["the reactants' complex", {"point": "saddle 3", "what": "Between the two ends of its descents, Si2–F4 forms, Si2–Si3 breaks, H14 moves from F4 to O6, H21 moves from O7 to O8 and H23 moves from O8 to Si3.", "unstable_mode_per_cm": "155i", "that_mode_mostly_changes": ["Si3–H23", "Si2–Si3", "O7–H21"], "free_energy_at_25_C_kJ_per_mol": {"ωB97M-V": 117.3, "PBE0-D3(BJ)": 122.3, "r²SCAN-D4": 115.1, "LC-ωPBE-D3(BJ)": 135.3, "CCSD(T)": 126.2, "ωB97M-V in C-PCM": 136.6}, "energy_without_thermal_terms_by_ωB97M-V_kJ_per_mol": 61.7, "centre": "Si2", "centre's_charge": 1.37, "centre's_neighbours": [{"atoms": "Si2–Si3", "group": "SiH₃, which leaves", "length_ang": 3.045, "bond_order": 0.28, "charge": -0.11}, {"atoms": "Si2–F1", "group": "F", "length_ang": 1.618, "bond_order": 0.62, "charge": -0.58, "hydrogen_bonds_accepted": 0, "angle_from_the_leaving_atom": 93}, {"atoms": "Si2–F4", "group": "F", "length_ang": 1.671, "bond_order": 0.53, "charge": -0.58, "hydrogen_bonds_accepted": 1, "angle_from_the_leaving_atom": 167}, {"atoms": "Si2–H9", "group": "H", "length_ang": 1.466, "bond_order": 0.88, "charge": -0.16, "angle_from_the_leaving_atom": 67}, {"atoms": "Si2–H10", "group": "H", "length_ang": 1.463, "bond_order": 0.88, "charge": -0.18, "angle_from_the_leaving_atom": 82}], "other_changing_bonds": [{"atoms": "Si3–H23", "length_ang": 2.133, "bond_order": 0.25}, {"atoms": "O7–H21", "length_ang": 1.427, "bond_order": 0.25}, {"atoms": "O8–H21", "length_ang": 1.066, "bond_order": 0.58}, {"atoms": "O8–H23", "length_ang": 1.066, "bond_order": 0.6}]}, "the products' complex"], "barrier_at_25_C_kJ_per_mol": {"ωB97M-V": 117.3, "PBE0-D3(BJ)": 122.3, "r²SCAN-D4": 115.1, "LC-ωPBE-D3(BJ)": 135.3, "CCSD(T)": 126.2, "ωB97M-V in C-PCM": 136.6}}, "ways_into_side_wells": [{"from": "intermediate 1", "to": "an intermediate with the bond broken and a new group on the centre", "point": "saddle 4", "what": "Between the two ends of its descents, Si2–Si3 breaks.", "unstable_mode_per_cm": "104i", "that_mode_mostly_changes": ["Si2–Si3"], "free_energy_at_25_C_kJ_per_mol": {"ωB97M-V": 121.9, "PBE0-D3(BJ)": 127.5, "r²SCAN-D4": 123.4, "LC-ωPBE-D3(BJ)": 142.7, "CCSD(T)": 132.1, "ωB97M-V in C-PCM": 152.7}, "energy_without_thermal_terms_by_ωB97M-V_kJ_per_mol": 57.9, "centre": "Si2", "centre's_charge": 1.39, "centre's_neighbours": [{"atoms": "Si2–Si3", "group": "SiH₃, which leaves", "length_ang": 3.099, "bond_order": 0.28, "charge": -0.19}, {"atoms": "Si2–F1", "group": "F", "length_ang": 1.642, "bond_order": 0.57, "charge": -0.61, "hydrogen_bonds_accepted": 0, "angle_from_the_leaving_atom": 168}, {"atoms": "Si2–F4", "group": "F", "length_ang": 1.634, "bond_order": 0.59, "charge": -0.58, "hydrogen_bonds_accepted": 1, "angle_from_the_leaving_atom": 88}, {"atoms": "Si2–H9", "group": "H", "length_ang": 1.463, "bond_order": 0.88, "charge": -0.18, "angle_from_the_leaving_atom": 85}, {"atoms": "Si2–H10", "group": "H", "length_ang": 1.467, "bond_order": 0.87, "charge": -0.17, "angle_from_the_leaving_atom": 66}]}], "net_reaction": {"about": "That bond's reaction with the neutral reagent, between separate molecules in the continuum with no explicit water, each at 1 mol/L but for water, which is pure. Against eight measured equilibria, ωB97M-V's net reactions are 28 kJ/mol (109%) too favourable for the four in which HF replaces a borate's OH, and 6 (47%) off on average for the rest. Against the NBS tables (Wagman et al., J. Phys. Chem. Ref. Data 11, Suppl. 2, 1982), ωB97M-V in SMD hydrates a lone HF 14 kJ/mol (43%) too weakly, and a water 4 kJ/mol (16%) too strongly, which by itself makes the side with HF too high.", "smiles": "F + F[SiH2][SiH3] >> F[SiH2]F + [SiH4]", "free_energy_at_25_C_kJ_per_mol": {"ωB97M-V": -147.7, "PBE0-D3(BJ)": -125.5, "r²SCAN-D4": -142.9, "LC-ωPBE-D3(BJ)": -132.2, "CCSD(T)": -144.3, "ωB97M-V in C-PCM": -149.1}, "energy_without_thermal_terms_by_ωB97M-V_kJ_per_mol": -142.9}, "starts_in_the_search": 8077, "series": ["Si–SiH₃, with H or F on the centre, in which what changes is the number of F groups on the centre", "SiH₂F–SiH₃ with each etchant"], "structures_ang": {"the separate cluster": ["F 0.768 0.328 -2.106", "Si 0.997 -0.154 -0.556", "Si -1.007 0.138 0.632", "H 2.106 0.674 -0.023", "H 1.417 -1.574 -0.622", "H -2.090 -0.667 0.011", "H -0.794 -0.316 2.031", "H -1.397 1.571 0.634"], "the reactants' complex": ["F -2.759 -1.005 -0.750", "Si -1.931 -2.198 -1.547", "Si 0.361 -1.929 -1.109", "F -0.593 0.346 2.707", "O 1.696 0.042 2.208", "O 2.233 1.439 -0.028", "O -0.243 2.284 -0.808", "O -1.875 1.162 0.678", "H -2.282 -2.029 -2.976", "H -2.484 -3.470 -1.029", "H 1.089 -3.011 -1.821", "H 0.611 -2.037 0.350", "H 0.822 -0.609 -1.602", "H 0.679 2.029 -0.543", "H 0.458 0.195 2.473", "H 1.925 0.536 1.371", "H 1.869 -0.896 2.021", "H 2.624 0.890 -0.729", "H 2.878 2.149 0.128", "H -0.290 3.249 -0.721", "H -1.168 1.656 0.036", "H -2.238 0.385 0.197", "H -1.381 0.820 1.493"], "saddle 1": ["F -1.794 -0.624 -1.996", "Si -0.112 -0.880 -1.759", "Si 0.625 1.346 -1.739", "F 1.983 -1.241 -1.422", "O 0.371 -0.911 2.183", "O -3.032 0.500 0.153", "O -1.241 1.092 1.766", "O 2.667 -0.991 0.815", "H -0.231 -1.616 -0.485", "H 0.139 -1.696 -2.963", "H -0.495 2.304 -1.948", "H 1.260 1.664 -0.432", "H 1.633 1.571 -2.809", "H 2.348 -1.108 -0.290", "H 0.501 -1.018 3.141", "H -0.086 -1.722 1.895", "H -1.992 0.845 1.042", "H -3.531 1.289 -0.116", "H -2.676 0.111 -0.676", "H -0.602 0.311 1.904", "H -0.724 1.851 1.443", "H 1.839 -0.922 1.376", "H 3.152 -0.154 0.919"], "intermediate 1": ["F -0.407 0.537 2.640", "Si -1.270 0.925 1.146", "Si -1.925 -1.284 0.684", "F -2.170 1.372 -0.503", "O 1.948 -1.447 -0.143", "O 1.505 0.642 -1.698", "O -0.922 1.002 -2.555", "O 1.790 -0.909 2.250", "H -0.053 1.500 0.527", "H -2.208 1.848 1.821", "H -3.407 -1.379 0.581", "H -1.477 -2.263 1.713", "H -1.364 -1.723 -0.625", "H 1.307 -2.149 -0.356", "H 1.858 -1.183 0.915", "H 1.744 -0.652 -0.732", "H -1.489 1.189 -1.686", "H 1.710 1.430 -1.163", "H 2.163 0.642 -2.416", "H -0.957 1.790 -3.127", "H 0.048 0.864 -2.269", "H 2.571 -0.407 2.536", "H 1.005 -0.344 2.461"], "saddle 2": ["F 0.741 2.009 0.419", "Si 0.236 1.810 -1.131", "Si -2.477 1.808 -0.238", "F 1.730 2.107 -1.807", "O 2.297 -1.626 0.013", "O 0.000 -2.335 -0.924", "O 1.355 -0.232 1.951", "O -0.998 -0.823 0.973", "H -0.486 2.953 -1.717", "H 0.078 0.420 -1.573", "H -3.597 1.158 0.551", "H -2.576 3.234 0.246", "H -3.099 1.899 -1.611", "H -0.175 -2.004 -1.822", "H 2.020 -1.083 0.839", "H 1.435 -1.981 -0.412", "H 2.837 -2.386 0.303", "H -1.307 0.056 0.541", "H -0.222 -3.282 -0.934", "H 1.434 0.721 1.754", "H 1.646 -0.365 2.869", "H -0.150 -0.616 1.487", "H -0.720 -1.443 0.222"], "the products' complex": ["F 3.621 -0.146 -2.423", "Si 2.307 0.582 -1.809", "Si 0.921 -0.451 2.389", "F 1.707 -0.557 -0.829", "O 0.109 1.828 -0.854", "O -0.691 -2.154 -1.166", "O -2.707 0.095 1.738", "O -1.825 0.093 -0.683", "H 1.417 0.802 -2.951", "H 2.816 1.710 -1.027", "H 2.347 -0.839 2.258", "H 0.725 0.914 1.847", "H 0.546 -0.459 3.826", "H 0.256 -1.938 -1.105", "H -0.126 2.591 -1.407", "H -1.089 0.791 -0.741", "H 0.296 2.200 0.025", "H -3.646 0.334 1.791", "H -0.826 -2.458 -2.078", "H -2.647 -0.782 2.152", "H -2.180 0.080 0.277", "H -1.400 -0.820 -0.888", "H 0.069 -1.416 1.658"], "saddle 3": ["F -0.567 -0.818 -0.908", "Si 1.046 -0.776 -1.021", "Si 1.380 -3.067 0.957", "F 1.149 0.309 -2.287", "O -1.904 2.215 -0.562", "O -0.391 2.467 -2.544", "O -0.571 1.364 1.743", "O -0.882 -1.095 2.001", "H 1.632 -1.973 -1.631", "H 1.699 -0.018 0.048", "H 2.856 -2.856 0.709", "H 1.414 -3.729 2.319", "H 1.097 -4.255 0.070", "H 0.244 1.703 -2.521", "H 0.367 1.596 1.642", "H -2.394 3.034 -0.373", "H -2.584 1.545 -0.760", "H -1.034 2.384 -1.707", "H 0.130 3.289 -2.464", "H -1.015 1.681 0.921", "H -0.727 -0.046 1.894", "H -0.843 -1.312 2.952", "H -0.104 -1.642 1.521"], "saddle 4": ["F 3.289 0.011 0.627", "Si 2.052 -0.778 -0.111", "Si 0.159 -2.731 -1.595", "F 1.733 0.320 -1.277", "O -0.451 1.986 -0.955", "O -1.316 0.365 2.051", "O -1.605 -0.228 -0.408", "O 0.016 2.536 1.549", "H 1.036 -0.807 0.941", "H 2.713 -1.979 -0.632", "H -1.143 -3.297 -2.143", "H 0.646 -3.941 -0.820", "H 1.018 -2.861 -2.838", "H 0.402 1.672 -1.327", "H -1.014 1.130 -0.826", "H -0.244 2.313 -0.013", "H -2.166 0.544 2.495", "H -0.804 1.243 1.968", "H -1.506 0.047 1.084", "H -2.489 -0.452 -0.746", "H -0.971 -0.960 -0.727", "H -0.317 3.374 1.914", "H 0.959 2.493 1.788"]}, "run_times": ["search by a learned potential (OrbMol-v2) plus a model of solvation, 3 runs (15 to 23 atoms): 225 to 1,047 s each on 16 vCPUs (AMD EPYC, Intel Xeon).", "convergence of saddles, with the descents to their ends, by B3LYP-D4 in C-PCM water, in PySCF, 5 runs (23 atoms): 468 to 1,108 s each on 8 vCPUs (AMD EPYC, Intel Xeon).", "relaxation of the lowest candidates by B3LYP-D4 in C-PCM water, in PySCF, 4 runs (23 atoms): 30 to 424 s each on 8 vCPUs (AMD EPYC, Intel Xeon).", "vibrations by B3LYP-D4 in C-PCM water, in PySCF, 7 runs (23 atoms): 327 to 819 s each on 16 vCPUs (AMD EPYC, Intel Xeon).", "def2-TZVPD single points in PySCF, in four functionals in SMD water, and in ωB97M-V also in C-PCM and a vacuum, 14 runs (2 to 23 atoms): 11 to 603 s each on 4 vCPUs (AMD EPYC).", "search by a learned potential (OrbMol-v2) plus a model of solvation, 4 runs (2 to 8 atoms): 11 to 25 s each on 4 vCPUs (AMD EPYC).", "relaxation of the lowest candidates by B3LYP-D4 in C-PCM water, in PySCF, 9 runs (2 to 15 atoms): 12 to 165 s each on 4 vCPUs (AMD EPYC, Intel Xeon).", "vibrations by B3LYP-D4 in C-PCM water, in PySCF, 5 runs (2 to 15 atoms): 7 to 311 s each on 4 vCPUs (AMD EPYC)."]}